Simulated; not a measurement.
{"formula": "NbNi14Sn", "space_group": "P4/mmm", "property": "electric field gradients and quadrupole couplings", "method": {"name": "r²SCAN", "program": "our DFT code", "known_error": "In our tests on 74 crystals, none a known magnet or with a U, 83 quadrupole couplings lay typically 10% from the measured ones, but small ones can be far off, and in four salts with nearly degenerate d orbitals Fe's Mössbauer splittings were mostly 1.6 to 3 times too large."}, "notes": ["The gradients are for atoms at rest. Vzz is the tensor's principal value of largest size. A coupling is the size of eQVzz/h, for the isotope's tabulated quadrupole moment Q (Stone, IAEA, INDC(NDS)-0833, 2021). A site's number counts its element's sites in the structure's order.", "Spin–orbit coupling is left out, which can move the gradients at and beside Sn. In our tests it moved some heavy elements' by next to nothing, and Bi's in Bi₂Se₃ by over half.", "The remaining notes are on the crystal's structure and ground state.", "r²SCAN can give a metal moments that are too large, or that the real one lacks, and can choose the wrong order."], "caution": "Some of these results are doubtful; see the notes after them.", "structure": {"cell": {"a": 5.082, "c": 7.086}, "sites": [["Nb", "1a", 0, 0, 0], ["Ni", "1b", 0, 0, 0.5], ["Ni", "1d", 0.5, 0.5, 0.5], ["Ni", "2e", 0, 0.5, 0.5], ["Ni", "2f", 0, 0.5, 0], ["Ni", "8r", 0.2474, 0.2474, 0.2633], ["Sn", "1c", 0.5, 0.5, 0]], "relaxed_in": "r²SCAN", "starting_structure": "a calculated one from the Alexandria database"}, "values": {"sites": {"Nb": {"Vzz_1e21_V_per_m2": -4.08, "asymmetry": 0.1, "Vzz_axis": "along c", "isotope": "93Nb", "quadrupole_coupling_size_MHz": 31.5, "highest_NQR_line_MHz": 5.25}, "Ni1": {"Vzz_1e21_V_per_m2": 2.64, "asymmetry": 0.64, "isotope": "61Ni", "quadrupole_coupling_size_MHz": 10.3, "highest_NQR_line_MHz": 5.51}, "Ni2": {"Vzz_1e21_V_per_m2": -2.31, "asymmetry": 0.38, "isotope": "61Ni", "quadrupole_coupling_size_MHz": 9.04, "highest_NQR_line_MHz": 4.63}, "Ni3": {"Vzz_1e21_V_per_m2": 2.5, "asymmetry": 0.14, "isotope": "61Ni", "quadrupole_coupling_size_MHz": 9.78, "highest_NQR_line_MHz": 4.91}, "Ni4": {"Vzz_1e21_V_per_m2": 4.88, "asymmetry": 0.74, "isotope": "61Ni", "quadrupole_coupling_size_MHz": 19.1, "highest_NQR_line_MHz": 10.4}, "Ni5": {"Vzz_1e21_V_per_m2": 0.72, "asymmetry": 0.52, "isotope": "61Ni", "quadrupole_coupling_size_MHz": 2.83, "highest_NQR_line_MHz": 1.48}, "Sn": {"Vzz_1e21_V_per_m2": 1.4, "asymmetry": 0.66}}}, "ground_state": {"method": "r²SCAN", "program": "our DFT code", "energy_above_hull_meV_per_atom": 53, "magnetic_order": "ferromagnetic", "kind_of_order_is_decided_in_this_method": false}, "notes_on_the_results": {"notes": ["By Löwdin's projections, Nb's d orbitals hold 4.44 electrons, and dxy + dx²−y² − (dxz + dyz)/2 − dz² is −0.09, with z along the axis of Vzz. These counts move charge from anions to cations, so they compare only between sites with like neighbours, and to about 0.03 electron. A positive imbalance makes Vzz more positive, but uneven p orbitals, which aren't counted, often outweigh it.", "The gradient at Ni1, Ni2, Ni3, Ni4 and Ni5 is less sure than the known error says. In our repeats of gradients over 0.3 × 10²¹ V/m² that passed our other checks, our DFT code's and VASP's sizes differed by over a quarter at 17 of 48 sites of Ni and 12 of 44 of Ir, against 4% of all others.", "At Ni1, Ni2, Ni3, Ni4, Ni5 and Sn, a coarser mesh of k-points may change the gradient by up to a quarter, or by 0.04 × 10²¹ V/m² where it is small.", "The gradients are those of the magnetic state, whose order, uneven filling of the orbitals or slight distortion can give a site a gradient or an asymmetry that the structure's symmetry forbids. Where it makes a site's atoms differ, the largest is given. Vzz runs from +0.65 to +2.50 at Ni3 and from +4.60 to +4.88 at Ni4. An NQR line leaves out the hyperfine field of that order, which would split it.", "The remaining notes are on the crystal's structure and ground state.", "The magnetic order is undecided, since the lowest states are too close to rank with confidence.", "In its magnetic order, a distortion shifts atoms by up to 0.01 Å, which is averaged out in the structure that is given."]}, "run_times": {"this_property": ["Our DFT code, r²SCAN single point with electric field gradients, 2 runs (16 atoms, spin-polarised): 2.9 min (490 k-points) and 4.1 min (972 k-points) on 16 vCPUs (Intel Xeon).", "Our DFT code, r²SCAN single point (16 atoms, 1,176 k-points, spin-polarised): 6.0 min on 16 vCPUs (Intel Xeon).", "Together these used 3.5 vCPU-hours."]}}